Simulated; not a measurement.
{"material": "amorphous SiO₂/largely crystalline HfO₂ with an oxide layer of Eu, at 3.6×10¹⁴ cations/cm²", "family": "thinner and thicker dipole layers between amorphous silica and largely crystalline hafnia", "design": {"dopant": "Eu", "codopant": null, "share": 50, "cations": 4}, "added_cations_1e14_per_cm2": {"Eu": 3.63}, "method": "Learned potentials made this structure. NEP89 quenched the two films, and PET-MAD relaxed them, and then, with every mass set to 25 u, melted the middle of the stack at 5000 K, held it at 3200 K for 4.5 ps, cooled it to 1400 K in 9 ps and then to 100 K, and relaxed it. r²SCAN in VASP at 420 eV (PAW, Γ point, dipole correction) then relaxed it for up to 12 steps, towards 0.12 eV/Å. Atoms tagged 0 stayed where the potentials put them, and those tagged 2 moved as one body. A threshold shift is the vacuum step of a blank, which is the same stack with a layer of HfO₂, less this stack's. The learned potential is poor for open 4f shells, so it melted Y in place of Eu, and only the DFT relaxation tells the two apart. There Eu is trivalent, with its 4f electrons held in the core, so their levels are left out of the gap. Our DFT code has no PAW file of Eu, Gd or Yb with 4f in the core, so VASP calculated these cells. The undoped ones are our DFT code's. The blank's layer has as many cations as this one. What HSE06 adds to the blank is taken from a blank with eight. No cell was tested for whether bonds still join the silica to the hafnia.", "check_against_measurements": "At this dose the method failed its check. With La, Al and Y, mean shifts from the blank were 0.165 V off, where predicting no shift gives 0.166, though the three came out in the measured order. From the stack with no layer, which wasn't the check's zero, they were 0.05 V off. The measured values were interpolated or scaled from other doses, and the other elements and quantities are unchecked at this one. No measured shift was compared for Eu.", "limits": "There is no silicon channel, gate metal or fixed charge, and the layer was put at the interface by hand. The potentials have no explicit long-range electrostatics. PET-MAD's energies favour large dipoles more than r²SCAN's do, so it probably exaggerates differences between layers. The slab's free faces can set its gap. The melt's height is fixed by an assumed volume for each oxide, which the added thickness mostly repeats.", "note": "This is one small glass. Its step scatters from glass to glass by 0.6 to 1.2 V, depending on the layer, so only the mean of many is a prediction. A state's shares are of its weight inside VASP's PAW spheres, and another division would give other shares.", "zero_of_the_shifts": "The blank only adds HfO₂ to HfO₂, which should shift nothing, yet its vacuum step lies 0.21 ± 0.05 V from that of the stack with no layer, for an unknown cause. So the zero of these shifts is unsure by about that much, and those from the blank were mostly more negative than the measured ones.", "threshold_shift_of_all_cells_V": {"mean": -0.26, "standard_error": 0.078, "cells": 127, "mean_from_the_stack_with_no_layer": -0.049}, "r2SCAN": {"vacuum_step_hafnia_less_silica_eV": -1.206, "slab_gap_eV": 3.846, "highest_filled_state_shares": {"O": 0.92, "Si": 0.0, "Hf": 0.01, "Eu": 0.07}, "lowest_empty_state_shares": {"O": 0.14, "Si": 0.0, "Hf": 0.86, "Eu": 0.0}, "threshold_shift_V": -0.043, "largest_force_left_eV_per_angstrom": 0.13, "dopants": {"Eu": {"effective_coordination_number": 4.89, "oxygen_bond_angstrom": 2.285, "share_of_its_oxygens_on_Si": 0.5, "share_of_its_oxygens_on_Hf": 0.56}}, "Si_O_Si_bridges": 44, "oxygens_on_one_Si": 8, "O_O_bonds": 0}, "structure_from_the_learned_potentials": {"cell_angstrom": [10.5, 10.5, 28.0], "elements": "O O O O O O O O O O Si O O Si O Si O Si Si Si O O Si O Si Si O O O O O O O O O Si Si Si Si O O O O Si Si Si Si O O O O O O Si O Si Si Si O Si Si O O O Si O O O O O O O Hf O O Hf O O O Hf Hf O Hf O Hf Hf Hf Hf O Hf O O Hf O O O Hf Hf Hf O O O O O O O O O O O O Hf Hf O Hf Hf O O O Hf O O Hf O O O O O Hf O O O O O O Hf O O Hf O O O O Hf O O O Eu O Eu O Eu O Eu", "tags": "0000001010011001100101110011100000010111111100110101001010111010101111111112112222111122112121221122222111122212112212111111212121221221221122221111111111", "positions_angstrom": [[5.554, 1.892, 6.271], [6.562, 4.452, 5.763], [10.26, 9.547, 7.709], [0.335, 1.472, 8.827], [4.855, 10.169, 7.636], [3.696, 0.195, 5.295], [7.416, 6.991, 12.516], [0.95, 10.071, 5.382], [1.512, 8.26, 12.319], [6.982, 8.707, 7.737], [5.445, 3.518, 6.565], [1.348, 7.936, 14.99], [2.698, 8.408, 10.022], [2.313, 3.588, 6.199], [0.058, 5.784, 7.974], [3.504, 7.105, 9.525], [0.258, 3.671, 12.902], [0.138, 5.9, 6.36], [1.889, 1.726, 8.431], [3.608, 5.532, 13.467], [4.656, 7.613, 8.541], [2.481, 6.07, 8.809], [0.521, 8.189, 13.618], [8.48, 4.739, 13.439], [2.177, 0.62, 5.755], [10.296, 10.442, 9.037], [7.907, 7.033, 14.978], [2.459, 2.829, 12.0], [7.92, 3.396, 9.353], [8.821, 9.131, 5.678], [3.919, 3.954, 6.107], [5.776, 3.847, 8.155], [0.394, 7.495, 6.01], [2.238, 0.575, 7.363], [6.264, 9.827, 5.495], [5.78, 0.208, 11.275], [7.304, 8.705, 6.123], [3.598, 2.298, 10.917], [0.955, 5.783, 9.327], [10.015, 6.923, 13.369], [8.818, 0.618, 9.587], [2.298, 5.425, 12.419], [3.211, 4.491, 14.598], [1.413, 4.18, 11.904], [7.601, 5.665, 6.205], [6.919, 4.729, 8.959], [8.15, 2.015, 10.248], [4.172, 6.342, 10.759], [7.612, 5.646, 7.828], [4.424, 3.611, 10.482], [9.173, 5.46, 5.759], [8.85, 2.598, 11.606], [2.057, 3.175, 7.746], [10.387, 9.056, 6.166], [0.465, 9.678, 10.271], [5.102, 0.3, 6.151], [5.017, 5.007, 11.085], [5.566, 8.991, 8.501], [0.955, 4.485, 10.352], [1.251, 8.352, 10.755], [9.142, 3.296, 13.059], [7.103, 7.134, 5.668], [4.937, 4.852, 12.675], [1.957, 2.213, 5.333], [8.484, 6.393, 13.545], [1.336, 4.87, 5.849], [5.661, 9.581, 10.056], [6.421, 5.336, 10.338], [8.735, 2.184, 14.198], [0.45, 7.047, 10.205], [2.882, 1.615, 9.667], [4.386, 1.085, 11.645], [4.859, 2.94, 17.203], [6.714, 1.416, 10.752], [8.331, 6.911, 18.993], [1.307, 7.201, 21.173], [4.996, 2.208, 15.214], [8.278, 4.408, 18.924], [8.306, 5.836, 22.648], [10.057, 4.536, 22.277], [4.809, 1.952, 21.176], [4.809, 5.833, 22.645], [10.034, 5.578, 18.564], [1.293, 1.362, 18.902], [1.254, 2.84, 17.31], [8.32, 8.088, 16.733], [6.555, 9.785, 22.275], [6.56, 4.54, 22.276], [10.016, 4.069, 17.055], [6.62, 0.359, 18.646], [6.555, 8.313, 20.883], [3.215, 1.509, 17.028], [1.306, 1.951, 21.177], [2.755, 9.216, 17.543], [1.306, 8.641, 22.698], [8.305, 0.583, 22.652], [4.617, 8.152, 17.19], [9.873, 0.237, 18.579], [10.055, 9.787, 22.276], [3.058, 3.062, 20.891], [10.057, 3.063, 20.889], [8.304, 8.642, 22.695], [4.81, 3.393, 22.702], [1.267, 6.947, 18.945], [0.048, 9.477, 17.206], [5.021, 9.682, 18.492], [4.848, 4.446, 18.723], [4.803, 0.583, 22.647], [10.057, 8.312, 20.886], [3.057, 8.314, 20.885], [3.124, 6.736, 16.968], [8.306, 7.201, 21.17], [3.053, 5.444, 18.557], [6.488, 7.228, 17.165], [4.806, 7.201, 21.171], [3.058, 4.536, 22.278], [10.346, 9.631, 13.679], [1.308, 5.832, 22.646], [8.149, 9.602, 18.393], [6.553, 5.668, 18.55], [1.269, 4.366, 18.83], [1.193, 2.102, 15.41], [1.319, 7.868, 16.945], [3.016, 3.916, 17.108], [8.308, 3.394, 22.702], [8.28, 1.684, 19.105], [10.054, 5.784, 20.69], [9.979, 6.876, 16.945], [8.307, 1.95, 21.177], [5.345, 9.225, 15.596], [1.306, 3.39, 22.705], [3.049, 0.535, 20.691], [6.624, 4.17, 16.984], [3.057, 5.786, 20.691], [10.052, 0.534, 20.692], [3.228, 0.354, 18.556], [4.806, 8.641, 22.699], [6.554, 0.535, 20.691], [8.284, 3.075, 17.465], [4.876, 1.718, 19.004], [1.304, 0.582, 22.65], [6.558, 5.785, 20.688], [6.56, 3.063, 20.888], [3.055, 9.788, 22.276], [6.722, 1.542, 17.031], [8.149, 9.808, 15.64], [9.787, 1.574, 17.141], [10.008, 0.596, 15.099], [4.758, 6.961, 19.032], [3.034, 2.468, 14.389], [6.131, 10.071, 12.738], [6.443, 0.575, 14.922], [4.103, 6.986, 13.872], [5.98, 7.964, 13.724]]}, "structure_after_r2SCAN": {"cell_angstrom": [10.5, 10.5, 28.0], "elements": "O O O O O O O O O O Si O O Si O Si O Si Si Si O O Si O Si Si O O O O O O O O O Si Si Si Si O O O O Si Si Si Si O O O O O O Si O Si Si Si O Si Si O O O Si O O O O O O O Hf O O Hf O O O Hf Hf O Hf O Hf Hf Hf Hf O Hf O O Hf O O O Hf Hf Hf O O O O O O O O O O O O Hf Hf O Hf Hf O O O Hf O O Hf O O O O O Hf O O O O O O Hf O O Hf O O O O Hf O O O Eu O Eu O Eu O Eu", "tags": "0000001010011001100101110011100000010111111100110101001010111010101111111112112222111122112121221122222111122212112212111111212121221221221122221111111111", "positions_angstrom": [[5.554, 1.892, 6.271], [6.562, 4.452, 5.763], [10.26, 9.547, 7.709], [0.335, 1.472, 8.827], [4.855, 10.169, 7.636], [3.696, 0.195, 5.295], [7.411, 6.802, 12.427], [0.95, 10.071, 5.382], [1.482, 8.244, 12.284], [6.982, 8.707, 7.737], [5.445, 3.518, 6.565], [1.138, 8.179, 14.87], [2.701, 8.418, 10.008], [2.313, 3.588, 6.199], [0.058, 5.784, 7.974], [3.506, 7.109, 9.528], [0.212, 3.581, 12.859], [0.138, 5.9, 6.36], [1.889, 1.726, 8.431], [3.543, 5.436, 13.473], [4.656, 7.613, 8.541], [2.484, 6.05, 8.846], [0.338, 8.118, 13.447], [8.429, 4.582, 13.461], [2.177, 0.62, 5.755], [10.296, 10.442, 9.037], [7.947, 6.951, 14.882], [2.411, 2.805, 11.928], [7.942, 3.412, 9.346], [8.821, 9.131, 5.678], [3.919, 3.954, 6.107], [5.776, 3.847, 8.155], [0.394, 7.495, 6.01], [2.238, 0.575, 7.363], [6.264, 9.827, 5.495], [5.754, 0.236, 11.205], [7.304, 8.705, 6.123], [3.577, 2.314, 10.876], [0.941, 5.776, 9.33], [10.031, 6.708, 13.26], [8.808, 0.611, 9.553], [2.251, 5.392, 12.4], [3.132, 4.306, 14.512], [1.365, 4.143, 11.892], [7.601, 5.665, 6.205], [6.919, 4.729, 8.959], [8.127, 2.001, 10.195], [4.182, 6.386, 10.79], [7.612, 5.646, 7.828], [4.364, 3.644, 10.436], [9.173, 5.46, 5.759], [8.774, 2.493, 11.609], [2.057, 3.175, 7.746], [10.387, 9.056, 6.166], [0.478, 9.702, 10.266], [5.102, 0.3, 6.151], [4.986, 5.012, 11.075], [5.566, 8.991, 8.501], [0.89, 4.482, 10.349], [1.245, 8.361, 10.717], [9.122, 3.165, 13.055], [7.103, 7.134, 5.668], [4.894, 4.815, 12.66], [1.957, 2.213, 5.333], [8.476, 6.24, 13.478], [1.336, 4.87, 5.849], [5.624, 9.57, 10.046], [6.394, 5.311, 10.333], [8.763, 2.012, 14.181], [0.438, 7.068, 10.166], [2.91, 1.578, 9.637], [4.384, 1.13, 11.656], [4.94, 2.877, 16.981], [6.644, 1.436, 10.604], [8.343, 6.89, 18.752], [1.334, 7.16, 20.934], [5.231, 2.32, 14.983], [8.315, 4.382, 18.706], [8.334, 5.794, 22.41], [10.084, 4.495, 22.038], [4.836, 1.911, 20.937], [4.836, 5.791, 22.406], [10.046, 5.551, 18.353], [1.377, 1.374, 18.618], [1.155, 2.853, 17.077], [8.302, 7.981, 16.641], [6.582, 9.744, 22.036], [6.587, 4.498, 22.037], [10.005, 4.073, 16.803], [6.649, 0.293, 18.443], [6.583, 8.271, 20.644], [3.563, 1.283, 16.624], [1.333, 1.909, 20.938], [2.81, 9.161, 17.35], [1.333, 8.6, 22.459], [8.332, 0.542, 22.413], [4.629, 8.102, 17.002], [9.888, 0.244, 18.397], [10.082, 9.745, 22.037], [3.085, 3.02, 20.652], [10.084, 3.021, 20.65], [8.331, 8.6, 22.456], [4.838, 3.351, 22.463], [1.276, 6.931, 18.754], [0.172, 9.506, 17.109], [5.061, 9.625, 18.286], [4.882, 4.4, 18.489], [4.831, 0.542, 22.408], [10.084, 8.271, 20.647], [3.084, 8.272, 20.646], [3.096, 6.664, 16.776], [8.334, 7.159, 20.931], [3.075, 5.36, 18.345], [6.471, 7.139, 16.989], [4.833, 7.159, 20.932], [3.085, 4.495, 22.039], [9.944, 9.436, 13.311], [1.335, 5.79, 22.407], [8.207, 9.575, 18.261], [6.557, 5.595, 18.341], [1.244, 4.369, 18.598], [1.286, 1.93, 15.303], [1.349, 7.851, 16.809], [3.026, 3.708, 17.025], [8.335, 3.352, 22.463], [8.293, 1.66, 18.897], [10.081, 5.742, 20.451], [10.017, 6.87, 16.782], [8.334, 1.908, 20.938], [5.425, 9.162, 15.46], [1.333, 3.349, 22.466], [3.076, 0.493, 20.452], [6.67, 4.144, 16.789], [3.084, 5.744, 20.452], [10.08, 0.493, 20.453], [3.298, 0.345, 18.268], [4.834, 8.599, 22.46], [6.581, 0.493, 20.452], [8.301, 3.038, 17.257], [4.904, 1.674, 18.797], [1.331, 0.54, 22.411], [6.586, 5.743, 20.449], [6.587, 3.022, 20.649], [3.082, 9.746, 22.037], [6.762, 1.516, 16.875], [8.232, 9.72, 15.619], [9.801, 1.573, 16.955], [10.182, 0.287, 14.993], [4.757, 6.897, 18.814], [3.184, 2.215, 14.252], [6.157, 10.071, 12.629], [6.653, 0.613, 14.71], [4.034, 6.879, 13.938], [5.936, 7.894, 13.576]]}, "run_times": ["melt and quench of 2 cells with the learned potential PET-MAD, 64 runs (154 atoms): 1,886 to 5,614 s each on 4 vCPUs (AMD EPYC, Intel Xeon).", "r²SCAN relaxation in VASP, 127 runs (154 atoms): 874 to 3,984 s each on 16 vCPUs (AMD EPYC, Intel Xeon).", "HSE06 single point in VASP, 4 runs (154 atoms): 1,485 to 1,872 s each on 16 vCPUs (AMD EPYC, Intel Xeon)."]}